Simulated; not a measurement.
{"formula": "In2PuO6", "space_group": "P4_2/mnm", "property": "relaxed structure and formation energy", "method": {"name": "r²SCAN+U (U = 1 eV on Pu)", "program": "dft", "known_error": "On 18 oxides and halides of Np and Pu in our tests, each left out of the fit of its elements' energies, it missed measured formation enthalpies by 0.04 eV per atom on average, but, partly against estimated enthalpies, it put some halides 0.05 to 0.27 too low."}, "notes": ["A learned potential took the relaxation's first steps, and DFT finished it. No distortion of lower symmetry was looked for, except any that an order of spins or orbitals brings, so the crystal may be unstable against one.", "The values with spin–orbit coupling rest on a further run, with no atom moved and the spins started along c. All the others leave it out.", "The hull is built from a list of measured and predicted phases of these elements, in the same method. Most of those were relaxed by a learned potential and then loosely by DFT, which in a few left the potential's cell as it was.", "The energies of the metals with a U, and of O₂, F₂ and Cl₂, each have a shift that is fitted to measured formation enthalpies.", "The density takes Pu's mass number as 244.", "A label such as O1 counts that element's sites, in the structure's order.", "The formation energy is relative to tetragonal In, Pu's fitted energy and O₂'s fitted energy.", "Our list of phases has no other structure of this formula, so none was compared.", "The moments on plutonium are the spins alone, without the orbital moment, which opposes the spin and is usually as large or larger. The real moments on plutonium, and their order, may be quite different, or they may vanish.", "Plutonium has no stable isotope, so this crystal is radioactive.", "The formation energy isn't corrected for spin–orbit coupling.", "In our tests on NpO₂ and PuO₂, the gap in r²SCAN+U was 0.9 to 1.4 eV too narrow (against the measured gaps in McCleskey et al., J. Appl. Phys. 113, 013515, 2013).", "With spin–orbit coupling a gap in r²SCAN+U is usually too narrow, so it needn't be nearer the real one than the gap without.", "r²SCAN+U can choose the wrong magnetic order, or give one to a crystal that really has none."], "caution": "Some of these results are doubtful; see the notes after them.", "structure": {"cell": {"a": 4.956, "c": 9.844}, "sites": [["In", "4e", 0, 0, 0.335], ["Pu", "2a", 0, 0, 0], ["O", "4f", 0.2991, 0.2991, 0], ["O", "8j", 0.3087, 0.3087, 0.3402]], "relaxed_in": "r²SCAN+U (U = 1 eV on Pu)", "before_relaxation": {"source": "a calculated one from the Alexandria database", "space_group": "P4_2/mnm", "cell": {"a": 5.013, "c": 9.934}, "sites": [["In", "4e", 0, 0, 0.3349], ["Pu", "2a", 0, 0, 0], ["O", "4f", 0.2973, 0.2973, 0], ["O", "8j", 0.3089, 0.3089, 0.3413]]}}, "values": {"formation_energy_eV_per_atom": -2.161, "energy_above_hull_meV_per_atom": 121, "band_gap_eV": 1.08, "gap_is_direct": false, "least_direct_gap_eV": 1.33, "density_g_per_cm3": 7.83, "volume_Å3_per_atom": 13.43, "magnetic_order": "ferromagnetic", "kind_of_order_is_decided_in_this_method": true, "net_moment_μB_per_formula_unit": 2.0, "band_gap_with_spin_orbit_eV": 0.96, "dimensions_of_bonding": 3, "is_polar": false, "nearest_neighbours_Å": {"Pu–O": 2.07, "In–O": 2.15}, "neighbours": {"In": "6 O (2 at 2.15, 2 at 2.16 and 2 at 2.19 Å) [InO₆ octahedron, angles 76 to 101°]", "Pu": "6 O (4 at 2.07 and 2 at 2.10 Å) [PuO₆ octahedron, angles 81 to 99°]", "O1": "1 Pu at 2.10 Å and 2 In at 2.15 Å", "O2": "1 Pu at 2.07 Å and 2 In at 2.16 and 2.19 Å"}, "shortest_distances_of_other_pairs_Å": {"In–In": 3.25, "In–Pu": 3.3}, "lowest_mixture_of_other_formulas": [{"formula": "In2O3", "space_group": "Ia-3", "share_of_atoms": 0.556, "formation_energy_eV_per_atom": -1.94, "structure_is_from": "the Materials Project"}, {"formula": "PuO2", "space_group": "Fm-3m", "share_of_atoms": 0.333, "formation_energy_eV_per_atom": -3.613, "structure_is_from": "the Materials Project"}, {"formula": "O2", "share_of_atoms": 0.111}], "energy_above_that_mixture_meV_per_atom": 121}, "notes_on_the_results": {"notes": ["Through its 6 O, In shares edges with 1 In and 1 Pu, and corners with 4 In (In–O–In 126°) and 4 Pu. Through its 6 O, Pu shares edges with 2 In, and corners with 8 In.", "The gap depends on the magnetic order: on the k-points of the final runs in r²SCAN+U, an order with opposed spins at +2.6 meV per Pu has a gap about 0.3 eV wider than the given order's.", "Occupations of the f shells' natural orbitals, out of 1 for each spin, with U = 1 eV on Pu: Pu, majority 0.99, 0.98, 0.53, 0.40, 0.36, 0.25, 0.19 and minority 0.26, 0.25, 0.22, 0.14, 0.13, 0.08, 0.01. These 5f orbitals are found without spin–orbit coupling, which would mix them, so the real states are combinations of them.", "The electrons with a U may settle in several states, and this is the lowest that a search found in this cell.", "The band gap is indirect, from a point near k = (0.36, 0.36, 0) to Γ. Both edges of the gap belong to the majority spin. The least direct gap within one spin lies at Γ. Here k is in the reciprocal axes of the conventional cell."]}, "run_times": {"relaxation_and_ground_state": ["The learned potential PET-OMat, first guess at the structure, which DFT may not use (18 atoms): 9 s on 4 vCPUs (Intel Xeon).", "r²SCAN+U single point, 10 runs: from 16 s (18 atoms, 32 k-points, light settings) to 93 s (36 atoms, 18 k-points, spin-polarised, light settings) on 4 vCPUs (Intel Xeon), summing to 7.6 min.", "r²SCAN+U single point, 6 runs (spin-polarised): from 13 s (18 atoms, 192 k-points) to 4.1 min (72 atoms, 48 k-points) on 16 vCPUs, summing to 9.5 min.", "r²SCAN+U search for the lowest filling of the orbitals, 2 runs (18 atoms, 18 k-points, spin-polarised, light settings): 14 to 93 s each on 4 vCPUs (Intel Xeon).", "r²SCAN+U relaxation (18 atoms, 75 k-points, spin-polarised, 8 steps): 64 s on 16 vCPUs (Intel Xeon).", "r²SCAN+U single point with band energies, 2 runs (18 atoms, 192 k-points, spin-polarised): 21 s (bands at 10 k-points) and 37 s (bands at 47 k-points) on 16 vCPUs (Intel Xeon).", "r²SCAN+U single point with band energies (18 atoms, 32 k-points, bands at 15 k-points, spin-polarised): 51 s on 4 vCPUs (Intel Xeon).", "r²SCAN+U+SOC single point with band energies, 2 runs (18 atoms, 32 k-points): 85 s (bands at 15 k-points) and 7.2 min (with a search for the band edges over many further k-points) on 16 vCPUs (Intel Xeon).", "Together these used 6.1 vCPU-hours."]}}